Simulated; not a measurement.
{"formula": "CaRh2Ga2", "space_group": "P4/mbm", "property": "relaxed structure and formation energy", "method": {"name": "r²SCAN", "program": "dft", "known_error": "On alloys and other crystals with few anions or none in our tests, it missed measured formation enthalpies by 0.05 eV per atom and volumes by 1.5% on average. Its competing phases and elements may have used any of our builds. Put on one zero, their energies agreed within 0.13 meV per atom in nine of ten, but about one magnetic run in fifty ended in another state."}, "notes": ["A learned potential took the relaxation's first steps, and DFT finished it. No distortion of lower symmetry was looked for, except any that an order of spins or orbitals brings, so the crystal may be unstable against one.", "The hull is built from a list of measured and predicted phases of these elements, in the same method. Most of those were relaxed by a learned potential and then loosely by DFT, which in a few left the potential's cell as it was.", "In our tests the cohesive energies of 22 transition metals missed by 0.4 eV per atom on average, and a compound carries its elements' errors in proportion.", "The states at the Fermi level are averaged over about 0.1 eV.", "The formation energy is relative to fcc Ca, fcc Rh and α-Ga."], "values": {"formation_energy_eV_per_atom": -0.689, "energy_above_hull_meV_per_atom": 88, "cohesive_energy_eV_per_atom": 4.42, "band_gap_eV": 0.0, "states_at_fermi_level_per_eV_per_atom": 0.32, "unenhanced_sommerfeld_coefficient_mJ_per_K2_per_mol_of_atoms": 0.75, "density_g_per_cm3": 7.97, "volume_Å3_per_atom": 16.06, "magnetic_order": "none", "dimensions_of_bonding": 3, "is_polar": false, "nearest_neighbours_Å": {"Rh–Ga": 2.6, "Ca–Ca": 2.92}, "neighbours": {"Ca": "2 Ca at 2.92 Å, 4 Ga at 2.93 Å and 8 Rh at 3.12 Å", "Rh": "6 Ga (2 at 2.60 and 4 at 2.65 Å), 2 Rh at 2.92 Å and 4 Ca at 3.12 Å", "Ga": "6 Rh (2 at 2.60 and 4 at 2.65 Å), 3 Ga (1 at 2.65 and 2 at 2.92 Å) and 2 Ca at 2.93 Å"}, "lowest_mixture_of_other_formulas": [{"formula": "CaRhGa", "space_group": "P4/nmm", "share_of_atoms": 0.6, "formation_energy_eV_per_atom": -0.764, "structure_is_from": "Alexandria"}, {"formula": "RhGa", "space_group": "Pm-3m", "share_of_atoms": 0.4, "formation_energy_eV_per_atom": -0.727, "structure_is_from": "the Materials Project"}], "energy_above_that_mixture_meV_per_atom": 61}, "structure": {"cell": {"a": 7.418, "c": 2.918}, "sites": [["Ca", "2a", 0, 0, 0], ["Rh", "4h", 0.1688, 0.6688, 0.5], ["Ga", "4g", 0.3738, 0.8738, 0]], "relaxed_in": "r²SCAN", "before_relaxation": {"source": "a calculated one from the Open Quantum Materials Database", "space_group": "P4/mbm", "cell": {"a": 7.481, "c": 2.952}, "sites": [["Ca", "2a", 0, 0, 0], ["Rh", "4h", 0.1684, 0.6684, 0.5], ["Ga", "4g", 0.373, 0.873, 0]]}}, "notes_on_the_results": {"notes": ["The crystal lies 88 meV per atom above another structure of this formula, one from OQMD in space group I4/mmm. That structure has a formation energy of −0.777 eV per atom and 18.1 Å³ per atom, and is listed with 5 atoms in its primitive cell. On its own mesh of k-points, that structure's gap is zero in r²SCAN.", "No lower state came from starting with parallel spins."]}, "run_times": {"relaxation_and_ground_state": ["The learned potential PET-MAD, first guess at the structure, which DFT may not use (10 atoms): 10 s on 4 vCPUs (AMD EPYC).", "r²SCAN single point, 5 runs (10 atoms): from 10 s (192 k-points, light settings) to 26 s (192 k-points, spin-polarised, light settings) on 4 vCPUs (Intel Xeon), summing to 93 s.", "r²SCAN relaxation (10 atoms, 224 k-points, 5 steps): 27 s on 4 vCPUs (Intel Xeon).", "r²SCAN relaxation (10 atoms, 550 k-points, 3 steps): 17 s on 16 vCPUs (Intel Xeon).", "r²SCAN single point with band energies (10 atoms, 288 k-points, bands at 158 k-points): 18 s on 16 vCPUs (Intel Xeon).", "Together these used 18 vCPU-minutes."]}}